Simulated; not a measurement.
{"formula": "ZrV2", "space_group": "Fd-3m", "property": "Bader charges", "method": {"name": "r²SCAN, with Bader's analysis of the density", "program": "our DFT code", "known_error": "In our tests on over 100 crystals, our DFT code's and VASP's mean charges of an element differed by 0.01 e in the median, and by about 0.3 e at most, in perchlorates, where our DFT code's match a calculation with all the electrons."}, "notes": ["A Bader charge is not an oxidation state: in a salt it's usually smaller, and in an alloy it also counts how the atoms share the space.", "Our own script averages the atoms' charges, and gives any maximum of the density on a bond between two like atoms of a non-metal or metalloid to those atoms.", "Electrons between the atoms, as in an electride, count as an atom's unless the density has a maximum there.", "The remaining notes are on the crystal's structure and ground state.", "A real form can lie above another if it is made at high pressure or temperature. DFT can also misrank two forms, as r²SCAN puts rutile above anatase, and hcp Co above bcc.", "r²SCAN can give a metal moments that are too large, or that the real one lacks, and can choose the wrong order."], "caution": "The crystal's structure or ground state is in some doubt; see the notes after the results.", "values": {"mean_charges_e": {"Zr": 0.98, "V": -0.49}, "mean_basin_volumes_Å3": {"Zr": 16.8, "V": 17.1}}, "structure": {"origin_choice": 2, "cell": {"a": 7.42}, "sites": [["Zr", "8a", 0.125, 0.125, 0.125], ["V", "16d", 0.5, 0.5, 0.5]], "relaxed_in": "r²SCAN", "starting_structure": "a measured one from the Crystallography Open Database"}, "ground_state": {"method": "r²SCAN", "program": "our DFT code", "energy_above_hull_meV_per_atom": 63, "magnetic_order": "antiferromagnetic", "kind_of_order_is_decided_in_this_method": false}, "notes_on_the_results": {"notes": ["The remaining notes are on the crystal's structure and ground state.", "Another structure of this formula, one from the Materials Project in space group P6_3/mmc, lies 15 meV per atom below the crystal.", "The magnetic order is undecided, since the lowest states are too close to rank with confidence.", "In its magnetic order, a distortion strains the crystal by up to 0.3%, which is averaged out in the structure that is given."]}, "run_times": {"this_property": ["Our DFT code, r²SCAN single point with Bader charges (6 atoms, 10×10×10 k-mesh, spin-polarised): 28 s on 16 vCPUs (AMD EPYC)."]}}